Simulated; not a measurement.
{"formula": "La9Ru4In5", "space_group": "I4/mmm", "property": "Mössbauer parameters", "of": {"nucleus": "99Ru"}, "method": {"name": "r²SCAN", "program": "dft", "known_error": "In our tests its isomer shifts missed 11 measured ones by 0.06 mm/s on average, of a range of 1.9."}, "notes": ["The parameters are for atoms at rest. Velocities are for the γ ray of 89.4 keV. The coupling is eQVzz, for the excited level's tabulated quadrupole moment Q of +231 mb (Stone, IAEA, INDC(NDS)-0833, 2021).", "The isomer shift is against Ru metal, from the density at the nucleus by a straight line that is fitted to the measured shifts of 11 sites. Four of those are complex ions, which we calculated in salts of our own choice. We haven't compared this nucleus's calculated couplings with measured ones.", "Spin–orbit coupling is left out, which can move the gradients at and beside In. In our tests it moved some heavy elements' by next to nothing, and Bi's in Bi₂Se₃ by over half."], "values": {"sites": {"Ru": {"isomer_shift_mm_per_s": -0.18, "quadrupole_coupling_mm_per_s": 1.63, "Vzz_1e21_V_per_m2": 21.0, "asymmetry": 0.09, "Vzz_axis": "along c"}}}, "structure": {"cell": {"a": 10.884, "c": 8.368}, "sites": [["La", "2a", 0, 0, 0], ["La", "16n", 0, 0.2788, 0.3011], ["Ru", "8i", 0.3484, 0, 0], ["In", "2b", 0, 0, 0.5], ["In", "8h", 0.2196, 0.2196, 0]], "relaxed_in": "r²SCAN", "starting_structure": "a calculated one from the Open Quantum Materials Database"}, "ground_state": {"method": "r²SCAN", "program": "dft", "energy_above_hull_meV_per_atom": 0, "magnetic_order": "none"}, "notes_on_the_results": {"notes": ["By Löwdin's projections, Ru's d orbitals hold 7.46 electrons, and dxy + dx²−y² − (dxz + dyz)/2 − dz² is −0.05, with z along the axis of Vzz. These counts move charge from anions to cations, so they compare only between sites with like neighbours, and to about 0.03 electron. A positive imbalance makes Vzz more positive, but uneven p orbitals, which aren't counted, often outweigh it."]}, "run_times": {"this_property": ["r²SCAN single point with electric field gradients, 2 runs (18 atoms): 11 s (192 k-points) and 18 s (360 k-points) on 16 vCPUs (AMD EPYC).", "r²SCAN single point (18 atoms, 192 k-points): 18 s on 16 vCPUs (AMD EPYC).", "Together these used 13 vCPU-minutes."]}}